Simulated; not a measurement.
{"formula": "CuNiFe4O8", "space_group": "C2/m", "property": "electric field gradients and quadrupole couplings", "method": {"name": "r²SCAN+U (U = 3 eV on Cu, 2.4 eV on Ni and 2.5 eV on Fe)", "program": "our DFT code", "known_error": "In our tests on 74 crystals, none a known magnet or with a U, 83 quadrupole couplings lay typically 10% from the measured ones, but small ones can be far off, and in four salts with nearly degenerate d orbitals Fe's Mössbauer splittings were mostly 1.6 to 3 times too large."}, "notes": ["The gradients are for atoms at rest. Vzz is the tensor's principal value of largest size. A coupling is the size of eQVzz/h, for the isotope's tabulated quadrupole moment Q (Stone, IAEA, INDC(NDS)-0833, 2021). A site's number counts its element's sites in the structure's order.", "The gradient at Ni is less sure than the known error says. In our repeats of gradients over 0.3 × 10²¹ V/m² that passed our other checks, our DFT code's and VASP's sizes differed by over a quarter at 17 of 48 sites of Ni and 12 of 44 of Ir, against 4% of all others.", "The gradients are those of the magnetic state, whose order, uneven filling of the orbitals or slight distortion can give a site a gradient or an asymmetry that the structure's symmetry forbids. Where it makes a site's atoms differ, the largest is given. An NQR line leaves out the hyperfine field of that order, which would split it.", "The remaining notes are on the crystal's structure and ground state.", "In our tests on ten oxides and oxychlorides of divalent Cu, the gap in r²SCAN with a U missed measured ones by 0.4 eV on average, and was from 1.0 too narrow to 0.4 too wide.", "r²SCAN+U can choose the wrong magnetic order, or give one to a crystal that really has none.", "Where Cu is beyond divalent, the gap and the moments can be false: r²SCAN with a U gave both to LaCuO₃, whose films are paramagnetic metals (Wang et al., arXiv:2504.07369, 2025)."], "caution": "Some of these results are doubtful; see the notes after them.", "structure": {"cell": {"a": 10.39, "b": 5.876, "c": 5.844, "beta": 124.63}, "sites": [["Cu", "2a", 0, 0, 0], ["Ni", "2c", 0, 0, 0.5], ["Fe", "4e", 0.25, 0.25, 0], ["Fe", "4i", 0.384, 0, 0.6384], ["O", "4i", 0.2455, 0, 0.755], ["O", "4i", 0.2685, 0, 0.2495], ["O", "8j", 0.0121, 0.2363, 0.7708]], "relaxed_in": "r²SCAN+U (U = 3 eV on Cu, 2.4 eV on Ni and 2.5 eV on Fe)", "starting_structure": "a calculated one from the Materials Project"}, "values": {"sites": {"Cu": {"Vzz_1e21_V_per_m2": -18.8, "asymmetry": 0.04, "Vzz_axis": "at 90° to its shortest bond (to O)", "isotope": "63Cu", "quadrupole_coupling_size_MHz": 99.8, "highest_NQR_line_MHz": 49.9}, "Ni": {"Vzz_1e21_V_per_m2": 2.43, "asymmetry": 0.05, "isotope": "61Ni", "quadrupole_coupling_size_MHz": 9.51, "highest_NQR_line_MHz": 4.76}, "Fe1": {"Vzz_1e21_V_per_m2": -2.14, "asymmetry": 0.33}, "Fe2": {"Vzz_1e21_V_per_m2": -0.57, "asymmetry": 1.0}, "O1": {"Vzz_1e21_V_per_m2": 3.32, "asymmetry": 0.21, "isotope": "17O", "quadrupole_coupling_size_MHz": 2.05, "highest_NQR_line_MHz": 0.611}, "O2": {"Vzz_1e21_V_per_m2": 4.04, "asymmetry": 0.87, "isotope": "17O", "quadrupole_coupling_size_MHz": 2.5, "highest_NQR_line_MHz": 0.675}, "O3": {"Vzz_1e21_V_per_m2": 3.06, "asymmetry": 0.4, "isotope": "17O", "quadrupole_coupling_size_MHz": 1.9, "highest_NQR_line_MHz": 0.553}}}, "ground_state": {"method": "r²SCAN+U", "program": "our DFT code", "energy_above_hull_meV_per_atom": 15, "magnetic_order": "ferrimagnetic"}, "notes_on_the_results": {"notes": ["By Löwdin's projections, Cu's d orbitals hold 9.28 electrons, and dxy + dx²−y² − (dxz + dyz)/2 − dz² is −0.65, with z along the axis of Vzz. These counts move charge from anions to cations, so they compare only between sites with like neighbours, and to about 0.03 electron. A positive imbalance makes Vzz more positive, but uneven p orbitals, which aren't counted, often outweigh it.", "Where the asymmetry is near 1, Vzz's sign and axis say little.", "The remaining notes are on the crystal's structure and ground state.", "The electrons with a U may settle in several states, and this is the lowest that a search found in this cell."]}, "run_times": {"this_property": ["Our DFT code, r²SCAN+U single point with electric field gradients (14 atoms, 300 k-points, spin-polarised): 36 s on 16 vCPUs (AMD EPYC).", "Our DFT code, r²SCAN+U single point (14 atoms, 300 k-points, spin-polarised): 36 s on 16 vCPUs (AMD EPYC).", "Together these used 19 vCPU-minutes."]}}